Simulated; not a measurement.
{"formula": "Ba3Ta2VO9", "space_group": "P-3m1", "property": "infrared spectrum", "method": {"name": "r²SCAN+U (U = 1 eV on V), from the harmonic vibrations at Γ and the Born charges, with those charges from Berry phases, and with the electronic permittivity in HSE06", "program": "dft", "known_error": "In our tests of r²SCAN on 200 measured infrared and Raman lines of 41 crystals, half of the frequencies were within 1.6% and nine in ten within 7%, soft ones worst, but no intensity was compared with a measurement; none of those tests was on a magnet."}, "notes": ["By symmetry, the optical modes are 4A1g + 5Eg, seen in Raman spectra alone; 7A2u + 9Eu, seen in infrared spectra alone; and 2A1u + A2g, seen in neither.", "Only a few kinds of bond are examined in naming a mode's motion, so it may also stretch others.", "The magnetic order has less symmetry than the atoms, and the modes are averaged over its domains, so any splitting that it causes is left out.", "The lines are at their harmonic, transverse frequencies. Stability away from Γ wasn't calculated. Intensities are areas, averaged over directions and for a mole of the formula as it's written. A relative one has the largest as 100, and is null where symmetry forbids the line. Brackets give the direction of the field that is absorbed. Only the main shares of the kinetic energy are given.", "The values leave out spin–orbit coupling.", "The remaining notes are on the crystal's structure and ground state.", "In our tests on oxides, the gap in r²SCAN with a U missed measured ones by 0.5 eV on average, and was about as often too wide as too narrow.", "r²SCAN+U can choose the wrong magnetic order, or give one to a crystal that really has none."], "caution": "Some of these results are doubtful; see the notes after them.", "structure": {"cell": {"a": 5.782, "c": 7.11}, "sites": [["Ba", "1a", 0, 0, 0], ["Ba", "2d", "1/3", "2/3", 0.3376], ["Ta", "2d", "1/3", "2/3", 0.8248], ["V", "1b", 0, 0, 0.5], ["O", "3e", 0.5, 0, 0], ["O", "6i", 0.1719, 0.8281, 0.6756]], "relaxed_in": "r²SCAN+U (U = 1 eV on V)", "starting_structure": "a calculated one from the Alexandria database"}, "values": {"infrared_active_lines": 16, "strongest_line_cm-1": 239, "its_intensity_km_per_mol": 4618, "total_intensity_km_per_mol": 16376, "highest_polar_longitudinal_frequency_cm-1": 796, "lines": [{"frequency_cm-1": 101, "symmetry": "Eg", "relative_intensity": null, "raman_active": true, "kinetic_energy": "Ba 87%"}, {"frequency_cm-1": 101, "symmetry": "A2u (∥ c)", "relative_intensity": 0, "raman_active": false, "kinetic_energy": "Ba 92%"}, {"frequency_cm-1": 103, "symmetry": "A1g", "relative_intensity": null, "raman_active": true, "kinetic_energy": "Ba 88%"}, {"frequency_cm-1": 110, "symmetry": "Eu (⊥ c)", "relative_intensity": 0, "raman_active": false, "kinetic_energy": "Ba 91%"}, {"frequency_cm-1": 130, "symmetry": "A2u (∥ c)", "relative_intensity": 8, "raman_active": false, "kinetic_energy": "Ba 60%, Ta 22%"}, {"frequency_cm-1": 132, "symmetry": "Eu (⊥ c)", "relative_intensity": 13, "raman_active": false, "kinetic_energy": "Ba 64%, Ta 21%"}, {"frequency_cm-1": 161, "symmetry": "Eg", "relative_intensity": null, "raman_active": true, "kinetic_energy": "Ta 50%, O 38%"}, {"frequency_cm-1": 173, "symmetry": "Eu (⊥ c)", "relative_intensity": 0, "raman_active": false, "kinetic_energy": "O 90%"}, {"frequency_cm-1": 182, "symmetry": "A1u", "relative_intensity": null, "raman_active": false, "kinetic_energy": "O 100%"}, {"frequency_cm-1": 193, "symmetry": "A2g", "relative_intensity": null, "raman_active": false, "kinetic_energy": "O 100%"}, {"frequency_cm-1": 210, "symmetry": "A1g", "relative_intensity": null, "raman_active": true, "kinetic_energy": "Ta 80%"}, {"frequency_cm-1": 239, "symmetry": "Eu (⊥ c)", "relative_intensity": 100, "raman_active": false, "kinetic_energy": "O 57%, Ta 28%"}, {"frequency_cm-1": 266, "symmetry": "Eg", "relative_intensity": null, "raman_active": true, "kinetic_energy": "O 66%, Ta 33%"}, {"frequency_cm-1": 269, "symmetry": "A2u (∥ c)", "relative_intensity": 6, "raman_active": false, "kinetic_energy": "V 65%, Ta 20%"}, {"frequency_cm-1": 284, "symmetry": "A1u", "relative_intensity": null, "raman_active": false, "kinetic_energy": "O 100%"}, {"frequency_cm-1": 285, "symmetry": "Eu (⊥ c)", "relative_intensity": 2, "raman_active": false, "kinetic_energy": "O 91%"}, {"frequency_cm-1": 302, "symmetry": "Eu (⊥ c)", "relative_intensity": 46, "raman_active": false, "kinetic_energy": "V 62%, O 38%"}, {"frequency_cm-1": 311, "symmetry": "A2u (∥ c)", "relative_intensity": 55, "raman_active": false, "kinetic_energy": "O 67%, V 21%"}, {"frequency_cm-1": 377, "symmetry": "Eg", "relative_intensity": null, "raman_active": true, "kinetic_energy": "O 97%"}, {"frequency_cm-1": 411, "symmetry": "Eu (⊥ c)", "relative_intensity": 0, "raman_active": false, "kinetic_energy": "O 99%"}, {"frequency_cm-1": 422, "symmetry": "A1g", "relative_intensity": null, "raman_active": true, "kinetic_energy": "O 94%"}, {"frequency_cm-1": 433, "symmetry": "A2u (∥ c)", "relative_intensity": 0, "raman_active": false, "kinetic_energy": "O 97%"}, {"frequency_cm-1": 517, "symmetry": "Eu (⊥ c)", "relative_intensity": 37, "raman_active": false, "kinetic_energy": "O 100%", "motion": "stretches Ta–O"}, {"frequency_cm-1": 553, "symmetry": "A2u (∥ c)", "relative_intensity": 43, "raman_active": false, "kinetic_energy": "O 98%", "motion": "stretches Ta–O"}, {"frequency_cm-1": 614, "symmetry": "Eg", "relative_intensity": null, "raman_active": true, "kinetic_energy": "O 97%", "motion": "stretches Ta–O"}, {"frequency_cm-1": 621, "symmetry": "Eu (⊥ c)", "relative_intensity": 41, "raman_active": false, "kinetic_energy": "O 97%", "motion": "stretches Ta–O"}, {"frequency_cm-1": 735, "symmetry": "A1g", "relative_intensity": null, "raman_active": true, "kinetic_energy": "O 98%", "motion": "stretches Ta–O"}, {"frequency_cm-1": 794, "symmetry": "A2u (∥ c)", "relative_intensity": 0, "raman_active": false, "kinetic_energy": "O 100%", "motion": "stretches Ta–O"}]}, "ground_state": {"method": "r²SCAN+U", "program": "dft", "energy_above_hull_meV_per_atom": 0, "magnetic_order": "antiferromagnetic"}, "notes_on_the_results": {"notes": ["Those differ slightly, which adds to the error of any difference between the runs, and can by itself fail a check.", "The field's k-mesh was a little too coarse. So HSE06's response is corrected by half of the change that PBEsol+U shows from that mesh to a converged one, since HSE06's electronic permittivity changed by about that share in our tests. Uncorrected, the mean electronic permittivity is 4.98. In our tests HSE06's electronic permittivity was 5% below the measured one in MnO, and 7 to 25% below PBEsol+U's in four oxides.", "The Born charges, as means over directions and each element's atoms, are 2.82 for Ba, 6.96 for Ta, 1.48 for V and −2.65 for O. A line's dipole needn't follow from the mean Born charges, since their principal values run from −5.33 to −1.77 for O.", "The remaining notes are on the crystal's structure and ground state.", "A non-collinear magnetic order, of which none was calculated, is likely to be lower."]}, "run_times": {"this_property": ["r²SCAN+U finite-difference Γ-point phonons with their ground state (30 atoms, 36 k-points, spin-polarised): 11 min on 16 vCPUs (Intel Xeon).", "r²SCAN+U single point with Berry-phase polarisation, 28 runs (30 atoms, 60 k-points, spin-polarised): 17 s to 2.0 min each on 16 vCPUs, summing to 30 min.", "HSE06 single point (30 atoms, 12 k-points, spin-polarised): 63 s on 16 vCPUs (Intel Xeon).", "HSE06 DFPT permittivity and Born charges with their ground state (30 atoms, 12 k-points, spin-polarised): 41 min on 32 vCPUs (Intel Xeon).", "PBEsol+U single point (30 atoms, 24 k-points, spin-polarised): 26 s on 4 vCPUs (AMD EPYC).", "PBEsol+U single point (30 atoms, 96 k-points, spin-polarised): 35 s on 16 vCPUs (Intel Xeon).", "PBEsol+U single point with band energies, 2 runs (30 atoms, 96 k-points, spin-polarised): 45 s (bands at 65 k-points) and 66 s (bands at 73 k-points) on 16 vCPUs (Intel Xeon).", "PBEsol+U DFPT permittivity and Born charges with their ground state (30 atoms, 12 k-points, spin-polarised): 2.3 min on 16 vCPUs (Intel Xeon).", "PBEsol+U DFPT permittivity and Born charges with their ground state (30 atoms, 60 k-points, further k-points of its own for the field's response, spin-polarised): 2.4 min on 16 vCPUs (Intel Xeon).", "Together these used 35 vCPU-hours."]}}